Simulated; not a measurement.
{"formula": "VSb(PO4)2", "space_group": "P2_1/m", "property": "lattice thermal conductivity", "of": {"temperature_K": 600}, "method": {"name": "the phonons' Boltzmann equation with three-phonon, four-phonon and isotope scattering but none by spins, and wave-like tunnelling between branches, on forces from r²SCAN+U", "program": "The DFT code, phono3py 4.13 and FourPhonon 1.3, with our own scripts for the force constants", "known_error": "In our test of r²SCAN near 300 K on 7 crystals with such strongly damped phonons, it was typically a factor of 1.4 from the measured value, and mostly too low. None of those was a metal or a magnet, or held hydrogen."}, "notes": ["The crystal is taken as perfectly ordered, and any mixing of its elements on one kind of site, as in a solid solution, would usually lower the conductivity, and greatly if their masses differ widely.", "The conductivity is a mean over directions, for the perfect lattice as it is at 0 K, whether or not that survives to this temperature.", "The force constants were fitted to the forces in 70 randomly displaced supercells, with Born charges found by perturbation theory with PBEsol+U, on the crystal as relaxed in that, with a U of 2.4 eV on V.", "The forces are those of the antiferromagnetic state that was calculated, at 0 K. Heat that the spins carry is left out, and so is their scattering of phonons. That scattering would lower the lattice's part, above all where the spins are disordered. In our test at 300 K, MnF₂, MnO and MnTe, and NiO and Fe₂O₃ with a U, came out at 0.7 to 1.4 times their measured conductivities, but Cr₂O₃ at 3.4 times.", "The strongest bonds set the cubic forces' share, which says little of a loosely held atom.", "The carriers' medians are weighted by the heat that each mode carries, and that of the free path needn't be the product of the other two. These medians follow whichever modes still carry the heat, so more scattering can raise them.", "Branches are counted from the lowest at each wavevector.", "The phonons' mesh has 315 wavevectors, and a listed mode's share of the heat is that of all its equivalent wavevectors together. The modes nearest Γ also stand for the longer waves that the mesh misses, so their shares, and those of the lowest frequencies, depend on the mesh. The four-phonon rates are sampled at random, so the lifetime and share of a mode that is scattered mostly that way can be far off.", "Tunnelling between branches is in the conductivity, and is left out of the shares of the heat and of the medians.", "An element's sites are numbered in the order in which the structure lists them.", "The heat capacity and the diffusivity too are the vibrations' alone.", "Wavevectors q are in the reciprocal axes of the conventional cell.", "The values leave out spin–orbit coupling.", "The remaining notes are on the crystal's structure and ground state.", "In our tests on oxides, the gap in r²SCAN with a U missed measured ones by 0.5 eV on average, and was about as often too wide as too narrow.", "r²SCAN+U can choose the wrong magnetic order, or give one to a crystal that really has none."], "caution": "Some of these results are doubtful; see the notes after them.", "values": {"conductivity_W_per_m_K": 1.9, "conductivity_by_axis_W_per_m_K": {"a": 1.6, "b": 2.0, "c": 2.0}, "principal_conductivities_W_per_m_K": [1.4, 2.0, 2.1], "isotopically_pure_conductivity_W_per_m_K": 1.9, "conductivity_in_100_nm_grains_W_per_m_K": 1.6, "conductivity_by_axis_within_one_100_nm_grain_W_per_m_K": {"a": 1.4, "b": 1.9, "c": 1.8}, "frequency_below_which_heat_is_carried_in_100_nm_grains_cm-1": {"50%": 65, "90%": 353}, "percent_of_heat_by_the_lowest_three_branches_in_100_nm_grains": 58, "lattice_thermal_diffusivity_mm2_per_s": 0.67, "isochoric_heat_capacity_MJ_per_m3_K": 2.77, "heat_carriers": {"median_free_path_nm": 8.8, "median_speed_km_per_s": 2.7, "median_lifetime_ps": 3.2, "percent_of_heat_capacity_that_carries_half_the_heat": 0.95}, "frequency_below_which_heat_is_carried_cm-1": {"50%": 58, "90%": 308}, "percent_of_heat_by_frequency_cm-1": {"0 to 100": 75, "100 to 200": 9, "200 to 300": 6, "300 to 400": 3, "400 to 500": 1, "500 to 600": 2, "over 600": 5}, "percent_of_heat_by_branch": {"1": 19, "2": 28, "3": 17, "4": 7, "5": 5, "6": 1, "7 to 72": 24}, "modes_that_carry_the_most_heat": [{"branch": 2, "at": "q = (0, 0, 1/5)", "equivalent_wavevectors": 2, "frequency_cm-1": 21, "speed_km_per_s": 3.5, "lifetime_ps": 37, "percent_of_heat": 3.8}, {"branch": 2, "at": "q = (0, 1/7, 0)", "equivalent_wavevectors": 2, "frequency_cm-1": 25, "speed_km_per_s": 3.1, "lifetime_ps": 23, "percent_of_heat": 3.0}, {"branch": 2, "at": "q = (1/9, 0, 0)", "equivalent_wavevectors": 2, "frequency_cm-1": 21, "speed_km_per_s": 2.9, "lifetime_ps": 26, "percent_of_heat": 2.6}, {"branch": 2, "at": "q = (1/9, 1/7, 0)", "equivalent_wavevectors": 4, "frequency_cm-1": 34, "speed_km_per_s": 4.0, "lifetime_ps": 7.2, "percent_of_heat": 2.3}, {"branch": 1, "at": "q = (1/9, 0, −1/5)", "equivalent_wavevectors": 2, "frequency_cm-1": 22, "speed_km_per_s": 2.7, "lifetime_ps": 25, "percent_of_heat": 2.0}, {"branch": 3, "at": "q = (0, 0, 1/5)", "equivalent_wavevectors": 2, "frequency_cm-1": 39, "speed_km_per_s": 6.0, "lifetime_ps": 6.2, "percent_of_heat": 1.9}, {"branch": 3, "at": "q = (1/9, 0, 0)", "equivalent_wavevectors": 2, "frequency_cm-1": 33, "speed_km_per_s": 4.3, "lifetime_ps": 8.7, "percent_of_heat": 1.9}, {"branch": 3, "at": "q = (1/9, 1/7, 0)", "equivalent_wavevectors": 4, "frequency_cm-1": 47, "speed_km_per_s": 3.8, "lifetime_ps": 5.8, "percent_of_heat": 1.7}], "heat_capacity_weighted_anharmonic_linewidth_percent_of_frequency": 4.6, "cubic_forces_at_classical_thermal_displacements_percent_of_harmonic": 19, "four_phonon_percent_of_heat_carrying_phonons_scattering": 23, "tunnelling_percent_of_conductivity": 26}, "structure": {"cell": {"a": 4.904, "b": 5.867, "c": 11.098, "beta": 102.43}, "sites": [["V", "2e", 0.0508, 0.25, 0.3063], ["Sb", "2e", 0.4999, 0.25, 0.7821], ["P", "2e", 0.5435, 0.25, 0.1244], ["P", "2e", 0.8989, 0.25, 0.5759], ["O", "2e", 0.2198, 0.25, 0.6199], ["O", "2e", 0.2688, 0.25, 0.1653], ["O", "2e", 0.5213, 0.25, 0.9886], ["O", "2e", 0.8221, 0.25, 0.4373], ["O", "4f", 0.2217, 0.5394, 0.3672], ["O", "4f", 0.2643, 0.5489, 0.8085]], "relaxed_in": "r²SCAN+U (U = 1 eV on V)", "starting_structure": "a calculated one from the Materials Project"}, "ground_state": {"method": "r²SCAN+U", "program": "dft", "energy_above_hull_meV_per_atom": 79, "magnetic_order": "antiferromagnetic"}, "notes_on_the_results": {"notes": ["The direction of the lowest principal value lies 20° from the normal to b and c.", "The conductivity would be 29% higher without four-phonon scattering, and unchanged in the relaxation-time approximation.", "Our own correction for the longest sound waves, which phono3py's mesh samples poorly, gives 10% of the conductivity.", "The grains' walls are taken to scatter every phonon. The conductivity in grains includes 0.49 W/(m K) of tunnelling, which was calculated again with the walls' scattering added to the modes' widths. The values by axis within one grain include tunnelling.", "Tunnelling isn't calculated again for the mean values without four-phonon scattering and with one isotope of each element, but is held at 0.49 W/(m K).", "By the fitted force constants, the lowest optical mode at Γ is 51 cm⁻¹, moving the atoms mostly along a, with 38% of its kinetic energy on Sb, 35% on O (13% on O6), 15% on P and 12% on V; and the lowest mode of the waves that double the cell, at q = (0, 0, 1/2), is 27 cm⁻¹, moving the atoms mostly along a, with 38% of its kinetic energy on O, 30% on Sb, 18% on P and 14% on V. Under 40 cm⁻¹ the fit can be off by tens of cm⁻¹, and can hide a weak instability. A mode can be low because its atoms are heavy, so these shares needn't show which atom is held most loosely.", "At 600 K its phonons are strongly damped. Heat then also shifts their frequencies, which is left out, and can change the value by a third or more.", "A separate calculation of its harmonic spectrum, by frozen waves, found no imaginary mode at its own wavevectors."]}, "run_times": {"this_property": ["Drawing of randomly displaced supercells: 2 s on 4 vCPUs (Intel Xeon).", "r²SCAN+U single point, 74 runs (spin-polarised): from 38 s (72 atoms, 8 k-points) to 6.4 min (120 atoms, 16 k-points) on 16 vCPUs (Intel Xeon), summing to 2.6 h.", "PBEsol+U single point, 4 runs (24 atoms, spin-polarised): from 18 s (24 k-points, light settings) to 50 s (36 k-points) on 4 vCPUs (Intel Xeon), summing to 2.0 min.", "PBEsol+U single point (24 atoms, 140 k-points, spin-polarised): 17 s on 16 vCPUs (AMD EPYC).", "PBEsol+U search for the lowest filling of the orbitals, 2 runs (24 atoms, 12 k-points, spin-polarised, light settings): 20 to 82 s each on 4 vCPUs (Intel Xeon).", "PBEsol+U relaxation (24 atoms, 36 k-points, spin-polarised, 8 steps): 24 s on 16 vCPUs (Intel Xeon).", "PBEsol+U single point with band energies, 3 runs (24 atoms, 140 k-points, spin-polarised): from 55 s (bands at 21 k-points) to 2.1 min (bands at 92 k-points) on 16 vCPUs (Intel Xeon), summing to 4.2 min.", "PBEsol+U DFPT permittivity and Born charges with their ground state (24 atoms, 48 k-points, further k-points of its own for the field's response, spin-polarised): 1.9 min on 16 vCPUs (Intel Xeon).", "phono3py and FourPhonon, phonon Boltzmann transport with three-phonon scattering and randomly sampled four-phonon processes, after a fit of force constants to given forces (24 atoms, 315 three-phonon q-points): 6.0 min on 16 vCPUs (AMD EPYC).", "Together these used 45 vCPU-hours."]}}